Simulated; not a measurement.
{"formula": "WMoTe3Se", "space_group": "P-6m2", "property": "phonon spectrum", "method": {"name": "harmonic phonons by finite displacements in r²SCAN+rVV10", "program": "The DFT code for the forces and phonopy 4.13 for the interpolation, with our own scripts for the force constants and sums", "known_error": "In our tests of r²SCAN on insulators without moments, the highest optical frequency at Γ, without any longitudinal shift, was typically 1.3% from the measured one (91 crystals) and the entropy at 298 K 1.2% (62), with nine in ten within about 6 and 4%, but one soft polar mode was 30% too low."}, "notes": ["The force constants are from frozen waves at 4 distinct wavevectors, on a superlattice that is at least 6 Å across.", "The LO–TO splitting is from Born charges and ε∞ found by perturbation theory with r²SCAN.", "The sums over the modes are given whether or not the crystal survives to each temperature, and leave out anharmonicity and thermal expansion.", "An instability between the calculated wavevectors could be missed, as could a weak one to a uniform strain.", "The Debye temperature is that of a Debye spectrum with the same mean frequency, and can lie far from the usual one, which rests on the sound waves.", "The dispersion's lines are in the reciprocal axes of the conventional cell, and run from Γ up to the wave that doubles the primitive cell. A point with * is interpolated, which is least sure for the lowest branches, and can make a real mode imaginary. At ζ = 0 the longitudinal modes have their shift for that direction. On a superlattice under 10 Å across, a low mode with * can be off by half or more, as one was in our test of HfVGe.", "The values leave out spin–orbit coupling.", "The remaining notes are on the crystal's structure and ground state.", "The ground state's two gaps alone don't show whether spin–orbit coupling has inverted the bands.", "With spin–orbit coupling a gap in r²SCAN+rVV10 is usually too narrow, unless the bands are inverted, so it needn't be nearer the real one than the gap without."], "caution": "Some of these results are doubtful; see the notes after them.", "values": {"has_imaginary_modes": null, "highest_frequency_cm-1": 296, "optical_frequencies_at_gamma_cm-1": [15, 15, 16, 16, 23, 23, 24, 26, 36, 120, 120, 120, 120, 125, 125, 165, 165, 176, 177, 183, 201, 201, 230, 230, 241, 241, 241, 241, 248, 249, 289, 295, 296], "frequencies_at_zone_boundary_cm-1": {"A": [8, 8, 9, 9, 13, 14, 21, 21, 21, 21, 32, 34, 120, 120, 120, 120, 125, 125, 165, 165, 176, 177, 183, 201, 201, 230, 230, 241, 241, 241, 241, 248, 249, 290, 296, 296], "M": [76, 78, 82, 82, 90, 104, 104, 106, 108, 114, 115, 126, 136, 136, 142, 156, 157, 163, 172, 172, 177, 179, 195, 199, 208, 211, 219, 219, 232, 239, 239, 247, 247, 250, 264, 264], "L": [76, 78, 82, 83, 90, 104, 104, 107, 107, 114, 114, 126, 136, 136, 142, 156, 156, 163, 172, 172, 177, 179, 195, 199, 208, 211, 219, 219, 232, 239, 239, 247, 247, 250, 264, 264]}, "dispersion_cm-1": {"(ζ, 0, 0)": {"ζ = 0": [0, 0, 0, 15, 15, 16, 16, 23, 23, 24, 26, 36, 120, 120, 120, 120, 125, 125, 165, 165, 176, 177, 183, 201, 202, 230, 230, 241, 241, 241, 247, 248, 249, 289, 295, 296], "ζ = 1/4*": [54, 59, 59, 63, 66, 67, 71, 72, 75, 90, 91, 92, 128, 128, 134, 147, 147, 153, 163, 163, 168, 171, 184, 200, 214, 214, 225, 232, 240, 240, 252, 252, 253, 262, 278, 278], "ζ = 1/2": [76, 78, 82, 82, 90, 104, 104, 106, 108, 114, 115, 126, 136, 136, 142, 156, 157, 163, 172, 172, 177, 179, 195, 199, 208, 211, 219, 219, 232, 239, 239, 247, 247, 250, 264, 264]}, "(ζ, ζ, 0)": {"ζ = 0": [0, 0, 0, 15, 15, 16, 16, 23, 23, 24, 26, 36, 120, 120, 120, 120, 125, 125, 165, 165, 176, 177, 183, 201, 202, 230, 230, 241, 241, 241, 247, 248, 249, 289, 295, 296], "ζ = 1/3*": [76, 96, 96, 105, 110, 112, 116, 116, 123, 123, 126, 126, 148, 148, 153, 153, 154, 157, 158, 161, 164, 188, 188, 191, 199, 215, 215, 218, 225, 236, 236, 249, 249, 251, 261, 261], "ζ = 1/2": [76, 78, 82, 82, 90, 104, 104, 106, 108, 114, 115, 126, 136, 136, 142, 156, 157, 163, 172, 172, 177, 179, 195, 199, 208, 211, 219, 219, 232, 239, 239, 247, 247, 250, 264, 264]}, "(0, 0, ζ)": {"ζ = 0": [0, 0, 0, 15, 15, 16, 16, 23, 23, 24, 26, 36, 120, 120, 120, 120, 125, 125, 165, 165, 176, 177, 183, 201, 201, 230, 230, 241, 241, 241, 241, 248, 249, 290, 296, 296], "ζ = 1/4*": [4, 4, 7, 12, 12, 19, 19, 20, 22, 22, 29, 35, 120, 120, 120, 120, 125, 125, 165, 165, 176, 177, 183, 201, 201, 230, 230, 241, 241, 241, 241, 248, 249, 290, 296, 296], "ζ = 1/2": [8, 8, 9, 9, 13, 14, 21, 21, 21, 21, 32, 34, 120, 120, 120, 120, 125, 125, 165, 165, 176, 177, 183, 201, 201, 230, 230, 241, 241, 241, 241, 248, 249, 290, 296, 296]}}, "density_of_states": {"bin_width_cm-1": 20, "percent_of_modes": [0, 2, 3, 7, 10, 9, 7, 10, 12, 6, 8, 9, 11, 5, 1]}, "mean_frequency_cm-1": 162, "mean_frequency_by_element_cm-1": {"W": 150, "Mo": 211, "Te": 142, "Se": 186}, "debye_temperature_of_the_mean_frequency_K": 311, "widest_gap_cm-1": 0, "zero_point_energy_meV_per_atom": 30.2, "vibrational_free_energy_meV_per_atom": {"50 K": 30, "100 K": 26, "200 K": 6, "298 K": -25, "600 K": -162, "1000 K": -404}, "vibrational_entropy_J_per_K_mol_atoms": {"50 K": 3.8, "100 K": 11.9, "200 K": 25.4, "298 K": 34.5, "600 K": 51.4, "1000 K": 64.0}, "isochoric_heat_capacity_J_per_K_mol_atoms": {"50 K": 7.4, "100 K": 16.1, "200 K": 22.0, "298 K": 23.5, "600 K": 24.6, "1000 K": 24.8}, "isochoric_specific_heat_at_298_K_J_per_g_K": 0.19, "mean_on_site_force_constant_N_per_m": {"W": 298, "Mo": 283, "Te": 174, "Se": 176}, "rms_displacement_along_one_axis_at_298_K_Å": null, "rms_displacement_along_one_axis_at_0_K_Å": null, "rms_displacement_by_axis_at_298_K_Å": null}, "structure": {"cell": {"a": 3.474, "c": 27.927}, "sites": [["W", "1a", 0, 0, 0], ["W", "1b", 0, 0, 0.5], ["Mo", "2h", "1/3", "2/3", 0.2433], ["Te", "2g", 0, 0, 0.1782], ["Te", "2g", 0, 0, 0.3085], ["Te", "2h", "1/3", "2/3", 0.4346], ["Se", "2h", "1/3", "2/3", 0.0576]], "relaxed_in": "r²SCAN+rVV10", "starting_structure": "a calculated one from the Alexandria database"}, "ground_state": {"method": "r²SCAN+rVV10", "program": "dft", "energy_above_hull_meV_per_atom": 34, "magnetic_order": "none"}, "notes_on_the_results": {"notes": ["The optical frequencies at Γ are without the shift of the longitudinal modes, which takes none above the highest.", "The zone's boundary is listed only where a wave doubles the cell. The softest mode there has 65% of its kinetic energy on Te, 23% on W and 12% on Mo, and moves the atoms mostly perpendicular to c.", "The spectrum has no gap wider than 6 cm⁻¹.", "A mode at Γ or on the zone's boundary is too soft, beside the calculation's noise, to be sure of its frequency or that it's real, so the displacements are unsettled and may be far off, and the sums at 50 to 200 K are less sure than the rest.", "The remaining notes are on the crystal's structure and ground state.", "In r²SCAN+rVV10, a gap as narrow as this crystal's is often half the real one, or less."]}, "run_times": {"this_property": ["r²SCAN+rVV10 single point (12 atoms, 288 k-points): 38 s on 4 vCPUs (Intel Xeon).", "r²SCAN+rVV10 single point, 44 runs: from 33 s (12 atoms, 288 k-points) to 2.2 min (24 atoms, 144 k-points) on 16 vCPUs, summing to 51 min.", "r²SCAN DFPT permittivity and Born charges with their ground state (12 atoms, 242 k-points, 648-point k-mesh for the density and further k-points of its own for the field's response): 74 s on 16 vCPUs (AMD EPYC).", "phonopy, phonon spectrum and thermal properties from given force constants (12 atoms): 2 s on 4 vCPUs (AMD EPYC).", "phonopy, phonon density of states from given force constants (12 atoms): 2 s on 4 vCPUs (AMD EPYC).", "phonopy, phonon dispersion from given force constants (12 atoms): 2 s on 4 vCPUs (AMD EPYC).", "Together these used 14 vCPU-hours."]}}